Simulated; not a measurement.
{"material": "amorphous SiO₂/largely crystalline HfO₂ with an oxide layer of 75% Zr and 25% Pr", "family": "dipole layers between amorphous silica and largely crystalline hafnia", "design": {"dopant": "Pr", "codopant": "Zr", "share": 75}, "added_cations_1e14_per_cm2": {"Pr": 1.81, "Zr": 5.44}, "method": "Learned potentials made this structure. NEP89 quenched the two films, and PET-MAD relaxed them, and then, with every mass set to 25 u, melted the middle of the stack at 5000 K, held it at 3200 K for 4.5 ps, cooled it to 1400 K in 9 ps and then to 100 K, and relaxed it. r²SCAN in our DFT code at 500 eV (PAW, Γ point, dipole correction) then relaxed it for up to 12 steps, towards 0.12 eV/Å. Atoms tagged 0 stayed where the potentials put them, and those tagged 2 moved as one body. The undoped stacks' and crystalline oxides' values were calculated beforehand in our DFT code, with the same PAW files. A threshold shift is the vacuum step of a blank, which is the same stack with a layer of HfO₂, less this stack's. The learned potential is poor for open 4f shells, so it melted La in place of Pr, and only the DFT relaxation tells the two apart. There Pr is trivalent, with its 4f electrons held in the core, so their levels are left out of the gap.", "check_against_measurements": "This method missed its check: for six elements, differences between mean shifts were 0.32 V off, where 0.25 was allowed and predicting no change gives 0.44. That supports a large change's direction, and not its size. The other quantities are unchecked. No measured shift was compared for Pr. No measured shift was compared for Zr.", "limits": "There is no silicon channel, gate metal or fixed charge, and the layer was put at the interface by hand. The potentials have no explicit long-range electrostatics. PET-MAD's energies favour large dipoles more than r²SCAN's do, so it probably exaggerates differences between layers. The slab's free faces can set its gap. The melt's height is fixed by an assumed volume for each oxide, which the added thickness mostly repeats.", "note": "This is one small glass. Its step scatters from glass to glass by 0.6 to 1.2 V, depending on the layer, so only the mean of many is a prediction. A state's shares are as our DFT code divides it among the atoms, and another division would give other shares.", "caution": "Some of these results are doubtful; see the notes after them.", "zero_of_the_shifts": "The blank only adds HfO₂ to HfO₂, which should shift nothing, yet its vacuum step lies 0.26 ± 0.05 V from that of the stack with no layer, for an unknown cause. So the zero of these shifts is unsure by about that much, and those from the blank were mostly more negative than the measured ones.", "threshold_shift_of_all_cells_V": {"mean": -0.261, "standard_error": 0.068, "cells": 128, "mean_from_the_stack_with_no_layer": 0.004}, "r2SCAN": {"vacuum_step_hafnia_less_silica_eV": -0.363, "slab_gap_eV": 4.309, "highest_filled_state_shares": {"O": 0.93, "Si": 0.0, "Hf": 0.03, "Pr": 0.0, "Zr": 0.03}, "lowest_empty_state_shares": {"O": 0.59, "Si": 0.14, "Hf": 0.02, "Pr": 0.24, "Zr": 0.02}, "threshold_shift_V": -0.605, "largest_force_left_eV_per_angstrom": 0.066, "dopants": {"Pr": {"effective_coordination_number": 5.22, "oxygen_bond_angstrom": 2.396, "share_of_its_oxygens_on_Si": 0.5, "share_of_its_oxygens_on_Hf": 0.4}, "Zr": {"effective_coordination_number": 5.46, "oxygen_bond_angstrom": 2.093, "share_of_its_oxygens_on_Si": 0.25, "share_of_its_oxygens_on_Hf": 0.71}}, "Si_O_Si_bridges": 43, "oxygens_on_one_Si": 10, "O_O_bonds": 0}, "structure_from_the_learned_potentials": {"cell_angstrom": [10.5, 10.5, 29.0], "elements": "O O O Si O O Si O O Si Si Si O O Si Si O Si O Si O Si Si Si O O Si O Si O O O Si Si O O Si O O Si O O Si O O O O O O O O O O Si O Si Si O O Si O O O O O O O O Si O O O O Hf Hf O O O O O O O O Hf Hf O O Hf O O O Hf O O O O Hf Hf O O O O Hf O Hf O O O Hf O Hf Hf O O O O O Hf Hf Hf O O O Hf Hf O O Hf O Hf O O O Hf O Hf O O O O Hf O Hf O Pr O O O Zr Zr Pr O Zr O Zr O O Zr O Zr O O O O O O O", "tags": "01101111001111000100001000001101110101111011110100001100111001111000101021211221222121121211111111222211122221221211122112212211122222112112221111111111111111111111111", "positions_angstrom": [[9.99, 1.163, 5.233], [6.544, 1.68, 10.333], [5.983, 9.753, 16.328], [6.334, 0.602, 7.023], [9.982, 8.328, 9.221], [4.72, 1.347, 12.037], [0.124, 1.741, 9.102], [0.354, 9.348, 11.302], [8.33, 4.993, 7.725], [7.31, 4.896, 8.99], [2.562, 3.394, 9.468], [4.144, 8.48, 9.676], [9.38, 5.544, 11.722], [1.12, 2.741, 9.937], [10.016, 8.405, 7.614], [2.273, 7.023, 6.843], [2.165, 5.665, 5.945], [8.02, 6.392, 11.257], [5.89, 4.426, 8.309], [10.462, 2.546, 6.022], [2.137, 4.033, 8.014], [7.879, 7.685, 5.8], [5.862, 4.757, 12.797], [8.198, 4.75, 6.109], [9.816, 9.944, 7.113], [5.176, 10.099, 6.471], [4.969, 8.501, 6.693], [7.59, 0.715, 6.004], [5.124, 2.36, 10.853], [7.392, 6.367, 9.747], [8.616, 7.689, 7.237], [5.472, 3.774, 11.541], [0.481, 5.557, 12.244], [9.435, 8.898, 10.647], [2.608, 6.528, 8.368], [9.08, 1.69, 9.669], [9.007, 10.452, 5.788], [1.295, 6.329, 11.008], [2.982, 4.676, 10.317], [7.686, 0.742, 9.681], [2.542, 0.167, 11.424], [3.49, 7.952, 6.248], [5.476, 0.755, 16.508], [8.615, 7.858, 11.538], [4.819, 9.544, 10.705], [6.883, 5.917, 12.282], [8.546, 9.016, 5.036], [0.907, 6.095, 13.722], [6.987, 0.029, 8.388], [0.841, 7.789, 6.892], [8.214, 6.169, 5.266], [1.482, 3.083, 5.661], [3.894, 7.092, 10.493], [4.063, 10.373, 11.933], [6.249, 7.796, 5.955], [5.566, 3.624, 6.91], [2.618, 6.211, 10.009], [7.881, 3.974, 10.164], [0.469, 3.942, 12.563], [2.477, 4.132, 6.429], [10.492, 2.224, 7.605], [6.582, 5.5, 16.429], [2.579, 8.997, 9.459], [0.858, 0.328, 9.255], [7.724, 7.527, 18.274], [5.664, 2.043, 7.223], [4.088, 3.887, 6.282], [4.992, 8.235, 8.282], [1.588, 9.922, 10.384], [6.736, 4.058, 5.862], [4.057, 1.21, 15.828], [9.41, 3.754, 5.679], [3.592, 0.441, 21.95], [9.055, 0.406, 19.835], [2.18, 5.698, 22.435], [7.694, 9.172, 20.273], [5.202, 7.478, 18.192], [8.8, 2.199, 23.915], [8.802, 9.195, 23.916], [1.209, 2.423, 16.425], [1.064, 0.448, 22.15], [6.316, 3.949, 22.15], [0.743, 9.199, 23.962], [6.481, 5.882, 18.372], [10.096, 0.447, 23.542], [5.008, 2.183, 20.229], [6.555, 2.002, 16.407], [2.181, 9.198, 22.436], [7.7, 5.712, 20.191], [8.801, 5.699, 23.917], [10.364, 0.45, 18.152], [9.045, 3.993, 19.822], [9.2, 4.526, 15.524], [9.674, 2.232, 14.174], [2.459, 5.613, 20.222], [2.393, 2.241, 20.277], [3.852, 7.384, 19.779], [3.264, 3.226, 16.462], [8.844, 7.442, 21.958], [3.55, 9.196, 23.908], [8.844, 0.443, 21.959], [0.742, 2.199, 23.963], [1.149, 5.67, 18.477], [9.762, 8.595, 15.044], [7.395, 3.919, 15.806], [6.316, 0.45, 22.15], [3.591, 3.945, 21.952], [1.063, 3.948, 22.147], [4.844, 7.448, 23.537], [4.838, 3.354, 18.008], [7.432, 9.199, 22.443], [2.179, 2.199, 22.435], [3.941, 5.066, 16.235], [5.99, 2.198, 23.963], [4.111, 9.669, 13.355], [6.802, 3.849, 13.815], [7.702, 2.274, 20.331], [4.843, 0.447, 23.536], [10.096, 3.947, 23.541], [1.248, 9.217, 18.603], [10.418, 3.941, 18.342], [1.066, 7.447, 22.149], [6.317, 7.449, 22.152], [3.804, 3.871, 19.806], [4.844, 3.948, 23.536], [5.991, 5.697, 23.964], [4.969, 9.238, 19.918], [6.438, 2.224, 18.736], [2.414, 3.854, 18.254], [7.431, 2.199, 22.442], [3.549, 2.196, 23.906], [3.551, 5.699, 23.907], [0.744, 5.697, 23.962], [10.096, 7.447, 23.541], [2.492, 3.767, 14.612], [9.075, 7.472, 19.792], [3.593, 7.444, 21.95], [2.409, 0.501, 18.416], [10.23, 9.167, 19.989], [8.841, 3.946, 21.959], [7.431, 5.699, 22.444], [5.99, 9.2, 23.963], [1.024, 2.167, 18.593], [2.424, 7.441, 18.4], [10.132, 0.264, 15.552], [8.304, 10.071, 10.585], [1.422, 9.326, 16.55], [10.223, 5.788, 19.979], [0.412, 3.7, 14.857], [6.4, 9.173, 18.446], [8.808, 3.141, 12.061], [4.98, 5.551, 19.774], [0.633, 7.523, 15.81], [7.628, 0.487, 18.424], [3.078, 5.765, 14.67], [2.611, 7.752, 14.981], [4.57, 5.463, 13.396], [3.803, 0.475, 19.869], [5.136, 0.638, 18.158], [2.983, 9.826, 15.029], [10.149, 2.155, 20.083], [7.612, 3.888, 18.234], [2.472, 9.196, 20.302], [3.894, 2.439, 9.729], [1.539, 0.204, 14.304], [10.479, 7.462, 17.962], [1.203, 5.563, 16.339]]}, "structure_after_r2SCAN": {"cell_angstrom": [10.5, 10.5, 29.0], "elements": "O O O Si O O Si O O Si Si Si O O Si Si O Si O Si O Si Si Si O O Si O Si O O O Si Si O O Si O O Si O O Si O O O O O O O O O O Si O Si Si O O Si O O O O O O O O Si O O O O Hf Hf O O O O O O O O Hf Hf O O Hf O O O Hf O O O O Hf Hf O O O O Hf O Hf O O O Hf O Hf Hf O O O O O Hf Hf Hf O O O Hf Hf O O Hf O Hf O O O Hf O Hf O O O O Hf O Hf O Pr O O O Zr Zr Pr O Zr O Zr O O Zr O Zr O O O O O O O", "tags": "01101111001111000100001000001101110101111011110100001100111001111000101021211221222121121211111111222211122221221211122112212211122222112112221111111111111111111111111", "positions_angstrom": [[9.99, 1.163, 5.233], [6.557, 1.678, 10.312], [6.008, 9.674, 15.804], [6.334, 0.602, 7.023], [9.997, 8.325, 9.213], [4.73, 1.405, 11.984], [0.13, 1.748, 9.096], [0.388, 9.396, 11.259], [8.33, 4.993, 7.725], [7.31, 4.896, 8.99], [2.568, 3.388, 9.46], [4.131, 8.488, 9.658], [9.323, 5.486, 11.589], [1.124, 2.736, 9.932], [10.016, 8.405, 7.614], [2.273, 7.023, 6.843], [2.165, 5.665, 5.945], [8.018, 6.431, 11.196], [5.89, 4.426, 8.309], [10.462, 2.546, 6.022], [2.137, 4.033, 8.014], [7.879, 7.685, 5.8], [5.897, 4.79, 12.61], [8.198, 4.75, 6.109], [9.816, 9.944, 7.113], [5.176, 10.099, 6.471], [4.969, 8.501, 6.693], [7.59, 0.715, 6.004], [5.131, 2.394, 10.774], [7.408, 6.388, 9.685], [8.616, 7.689, 7.237], [5.422, 3.858, 11.344], [0.408, 5.545, 12.086], [9.47, 8.912, 10.633], [2.608, 6.528, 8.368], [9.089, 1.681, 9.667], [9.007, 10.452, 5.788], [1.214, 6.288, 10.844], [2.988, 4.669, 10.312], [7.692, 0.734, 9.675], [2.563, 0.287, 11.268], [3.49, 7.952, 6.248], [5.49, 0.676, 15.965], [8.696, 7.848, 11.526], [4.822, 9.596, 10.619], [6.83, 6.044, 12.176], [8.546, 9.016, 5.036], [0.815, 6.21, 13.485], [6.987, 0.029, 8.388], [0.841, 7.789, 6.892], [8.214, 6.169, 5.266], [1.482, 3.083, 5.661], [3.856, 7.114, 10.494], [4.056, 10.441, 11.825], [6.249, 7.796, 5.955], [5.566, 3.624, 6.91], [2.614, 6.197, 9.981], [7.841, 3.941, 10.122], [0.439, 3.942, 12.488], [2.477, 4.132, 6.429], [10.492, 2.224, 7.605], [6.611, 5.302, 15.86], [2.572, 9.001, 9.409], [0.849, 0.327, 9.176], [7.697, 7.405, 17.697], [5.664, 2.043, 7.223], [4.088, 3.887, 6.282], [4.992, 8.235, 8.282], [1.603, 9.958, 10.31], [6.736, 4.058, 5.862], [4.043, 1.171, 15.365], [9.41, 3.754, 5.679], [3.597, 0.34, 21.412], [9.043, 0.324, 19.318], [2.185, 5.597, 21.897], [7.683, 9.066, 19.712], [5.183, 7.386, 17.624], [8.806, 2.099, 23.376], [8.807, 9.094, 23.378], [1.315, 2.385, 16.017], [1.07, 0.348, 21.611], [6.321, 3.849, 21.612], [0.748, 9.098, 23.423], [6.418, 5.771, 17.757], [10.101, 0.347, 23.004], [5.039, 2.074, 19.694], [6.574, 1.905, 15.881], [2.186, 9.097, 21.897], [7.685, 5.589, 19.603], [8.806, 5.599, 23.379], [10.363, 0.41, 17.684], [9.066, 3.896, 19.291], [9.311, 4.921, 15.137], [9.328, 2.446, 14.362], [2.476, 5.54, 19.719], [2.433, 2.118, 19.757], [3.867, 7.309, 19.247], [3.358, 3.216, 16.042], [8.849, 7.342, 21.419], [3.556, 9.095, 23.37], [8.849, 0.343, 21.42], [0.747, 2.098, 23.424], [1.17, 5.596, 18.049], [9.519, 8.586, 14.695], [7.706, 3.808, 15.398], [6.322, 0.35, 21.611], [3.596, 3.844, 21.414], [1.068, 3.847, 21.609], [4.849, 7.347, 22.998], [4.936, 3.332, 17.528], [7.437, 9.098, 21.904], [2.184, 2.098, 21.896], [3.948, 5.139, 16.049], [5.995, 2.098, 23.425], [4.011, 9.66, 13.193], [6.944, 3.798, 13.426], [7.716, 2.161, 19.784], [4.848, 0.346, 22.997], [10.101, 3.847, 23.003], [1.217, 9.109, 18.138], [10.455, 3.852, 17.816], [1.071, 7.347, 21.61], [6.322, 7.349, 21.613], [3.868, 3.788, 19.322], [4.849, 3.847, 22.998], [5.996, 5.597, 23.426], [4.981, 9.142, 19.358], [6.472, 2.112, 18.183], [2.461, 3.766, 17.819], [7.436, 2.098, 21.903], [3.554, 2.096, 23.367], [3.556, 5.599, 23.368], [0.749, 5.596, 23.423], [10.101, 7.346, 23.003], [2.534, 3.884, 14.3], [9.031, 7.354, 19.242], [3.598, 7.343, 21.412], [2.426, 0.37, 17.862], [10.205, 9.071, 19.482], [8.846, 3.846, 21.42], [7.436, 5.598, 21.905], [5.996, 9.1, 23.425], [1.078, 2.085, 18.139], [2.409, 7.376, 17.897], [9.948, 0.249, 15.29], [8.312, 10.059, 10.574], [1.184, 9.263, 16.106], [10.218, 5.681, 19.501], [0.457, 3.835, 14.726], [6.405, 9.061, 17.869], [8.802, 3.102, 11.98], [4.98, 5.488, 19.253], [0.399, 7.446, 15.321], [7.67, 0.373, 17.853], [3.119, 5.874, 14.501], [2.476, 7.809, 14.648], [4.625, 5.445, 13.281], [3.824, 0.372, 19.33], [5.147, 0.558, 17.619], [2.742, 9.903, 14.755], [10.172, 2.082, 19.592], [7.721, 3.723, 17.642], [2.487, 9.112, 19.78], [3.9, 2.428, 9.647], [1.324, 0.281, 13.947], [10.434, 7.339, 17.51], [1.261, 5.508, 15.947]]}, "notes_on_the_results": {"known_limit": "Where our DFT code holds a lanthanide's 4f shell in the core, it uses pslibrary's PAW files with an added f projector. That projector was set by agreement with VASP, so a repeat in VASP isn't wholly independent. "}, "run_times": ["melt and quench of 2 cells with the learned potential PET-MAD, 64 runs (167 atoms): 2,138 to 7,939 s each on 4 vCPUs (AMD EPYC, Intel Xeon).", "r²SCAN relaxation in our DFT code, 128 runs (167 atoms): 136 to 1,283 s each on 16 vCPUs (AMD EPYC, Intel Xeon).", "HSE06 single point in our DFT code, 4 runs (167 atoms): 531 to 1,352 s each on 16 vCPUs (AMD EPYC, Intel Xeon)."]}